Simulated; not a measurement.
{"formula": "InAs", "space_group": "F-43m", "property": "the elastic constants, and the bulk, shear and Young's moduli", "method": {"name": "small strains, starting from the crystal as relaxed in PBEsol", "program": "our DFT code", "run_in": "PBEsol", "as_run": ["Our DFT code strained the relaxed crystal, in PBEsol."], "in_general": "The cell is strained slightly along each independent direction, its atoms are relaxed, and the elastic constants are read from the stresses, in the ground state's own method and magnetic order. The moduli are Hill's means for a dense polycrystal at 0 K. They say how a perfect crystal gives at first, and nothing of when it yields or breaks. Our DFT code, VASP or ABINIT gives the forces and stresses, and our own scripts fit the constants to them. Outside our DFT code they also relax the atoms, and they correct VASP's stress for its cutoff."}, "notes": ["Our DFT code strained the relaxed crystal, in PBEsol."], "structure": {"cell": {"a": 6.087}, "sites": [["In", "4a", 0, 0, 0], ["As", "4c", 0.25, 0.25, 0.25]], "relaxed_in": "PBEsol", "starting_structure": "a measured one from the Crystallography Open Database"}, "values": {"bulk_modulus_in_GPa": 56, "shear_modulus_in_GPa": 27, "Young's_modulus_in_GPa": 69}, "notes_on_the_results": {"notes": ["Elastic constants in GPa (atoms relaxed under strains of about 2%): C₁₁ = 78.6, C₁₂ = 44.2, C₄₄ = 35.6.", "A polycrystal, by Hill's mean: bulk modulus 55.6 GPa, shear modulus 26.6 GPa, Young's modulus 68.8 GPa, Poisson's ratio 0.29."]}, "run_times": {"this_calculation": ["Our DFT code, PBEsol relaxation in a fixed cell for the elastic constants, 2 runs (2 atoms, 19×19×19 k-mesh, 3 steps): 17 to 73 s each on 16 vCPUs (Intel Xeon)."]}}